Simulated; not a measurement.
{"fragment": "MoBr", "formula": "MoBr", "covered_by": "O*, 12 in the cell, or 8.9 a nm²", "face": "Mo₃Si(110)", "about": "Part of a network of reactions for the thermal atomic layer deposition of Mo3Si on itself. The slab was cut from the crystal at rev-vdW-DF2's lattice (a = 4.891 Å), and is 6.7 Å thick, with its lowest 44% of atoms held and Si outermost. In rev-vdW-DF2 it had the lowest surface energy of 15 endings of 5 low-index faces that aren't polar, each in its smallest cell, at chemical potentials midway between those of the film's equilibria with its two neighbouring solids. In rev-vdW-DF2's tests of this slab with Cl, CO and an adatom, a finer k-mesh than the energies' moved an energy of adsorption by up to 0.008 eV (0.5%), a wider cell (where the site was the same) by 0.005 eV (0.3%), and more held layers by 0.05 eV (3.1%), where the percentages are of those energies' mean size.", "method": "Plane-wave PAW DFT in our DFT code. rev-vdW-DF2 made the structures and vibrations, from starts that learned potentials proposed, and r²SCAN+rVV10, optB88-vdW and RPBE are single points on those structures. optB88-vdW is close kin to rev-vdW-DF2, so their agreement shows little. RPBE has no dispersion, so it binds large fragments too weakly, to the slab and to each other. A star marks what is adsorbed. Energies are electronic, with no zero-point energy unless they say so. PET-MAD ran with D3 dispersion. The slab is Mo48Si24, with its lowest 32 atoms held, in a cell of 1.35 nm² by 22.5 Å, with a dipole correction. Its k-mesh is 2×2 shifted for structures and 3×3 shifted for energies, which are extrapolated from a Gaussian smearing of 0.2 eV. Each energy had a search for lower electronic states. rev-vdW-DF2's also tested for a magnet, and the other methods have spin only where it found one. In a bond or a structure the slab's atoms are marked (s) and the layer's (l), and z is from the slab's highest atom under the layer alone. Atoms count as bonded within 1.22 times the sum of their covalent radii plus 0.1 Å, and hollows of different stacking aren't told apart. Wavenumbers are with the slab held still, so by the reduced mass the stretch of a bond to one of its atoms is too low, by up to about half where that atom is much the lighter. The layer is held still too, so the stretch of a heavy atom's bond to one of its light atoms can be several times too low. The layer's copies are spectators, and whatever the equation names is added to them. Every structure has that same count, which stay whole on the slab but are arranged anew, and its energy is taken against the layer alone, as its own search arranged it, which needn't be the lowest way. What is added can squeeze the spectators into the rest of a small cell, which can cost more than on a wide face at this coverage. Only a metal atom that is added, bare or in a complex, may bond to spectators, and not if one of its ligands is their like. Any other bond to one counts as another species, and so as another step. Whether such a layer would form, or last at a process's temperature, isn't tested here.", "the_layer_alone_in_rev-vdW-DF2": {"copies_by_their_bonds": {"O to 2 Mo and 1 Si": 12}}, "known_errors": ["Against 9 binding energies of H, O and small molecules on Ru, Rh and Ir, derived from measurements, the mean absolute error was 0.33 eV (29% of the mean size) in rev-vdW-DF2, 0.49 (43%) in r²SCAN+rVV10, 0.33 (29%) in optB88-vdW and 0.29 (25%) in RPBE. In rev-vdW-DF2, all of them were too strong. RPBE's error is mostly that of NH₃ and two alkanes, which it binds too weakly or not at all. In rev-vdW-DF2, 7 differences between them of over 0.2 eV (0.61 on average) were 25% off, and 100% had the right sign. So rev-vdW-DF2 missed our pass mark (0.2 eV and 25%, with differences under 50% off and 85% right in sign). Trends between faces are barely tested. No measured case had a halogen, a precursor or a large ligand, or was on Mo or a compound.", "In all 26 whole reactions that were checked against tabulated enthalpies (of metal halides, carbonyls and RuO₄), all four methods put the way from the gaseous precursor to the film too far uphill, by a mean 1.6 to 1.9 eV a molecule (47% to 57% of the mean size). Their spread doesn't show this error, and how it's shared among the steps is unknown.", "That check is of clean faces. Among spectators only two values were checked, water's binding among O on Ru and CO's barrier to burning among O on Rh (with 0.44 of a layer, against the measured 0.5), and the mean absolute error was 0.18 eV (20% of the mean size) in rev-vdW-DF2, 0.33 (37%) in r²SCAN+rVV10, 0.18 (21%) in optB88-vdW and 0.27 (30%) in RPBE. These are too few for a pass.", "A lower arrangement may exist. A fragment that is no step's reactant has seldom had such a start.", "Of 161 random states and tops on covered faces, a search twice as long from another seed found one lower by over 0.1 eV for 29 (18%), by 1.12 eV at most, and only a higher one for 25. It found one for 1 of the 2 that had none.", "In 14 random cases with no spin in the narrower cells, VASP's r²SCAN+rVV10 gave the saddles' heights over their two ends within 0.008 eV of this program's on average (1.0% of their mean size), and 0.04 eV at worst."], "search": "The learned potential PET-MAD relaxed 64 starts, and then 32 changes to the lowest. Another learned potential relaxed the lowest again. DFT relaxed 5 of the proposed structures.", "reaction": "Mo(solid) + HBr(g) → MoBr* + 0.5 H2(g)", "its_energy_eV": {"covered": {"rev-vdW-DF2": -0.74, "r²SCAN+rVV10": -0.8, "optB88-vdW": -0.88, "RPBE": -0.4, "range": "0.48 eV, 68% of their mean size (0.14 eV without RPBE)", "signs": "agree"}, "clean": {"rev-vdW-DF2": -0.91, "r²SCAN+rVV10": -0.95, "optB88-vdW": -0.99, "RPBE": -0.76}}, "rise_from_the_clean_face_eV": {"rev-vdW-DF2": 0.18, "r²SCAN+rVV10": 0.15, "optB88-vdW": 0.1, "RPBE": 0.36, "range": "0.26 eV, 132% of their mean size (0.08 eV without RPBE)", "signs": "agree"}, "in_rev-vdW-DF2": {"bonded": "Mo to 3 Mo and 3 Si", "bonded_on_the_clean_face": "Mo to 3 Mo and 3 Si", "bonds_to_the_slab_Å": {"Mo1–Si(s)": [2.37, 2.43, 2.54], "Mo1–Mo(s)": [2.77, 2.86, 3.06]}, "own_bonds_Å": {"Mo1–Br2": 2.39}, "bader_charge_e": 0.11, "bader_charges_e": {"Mo1": 0.5, "Br2": -0.39}, "work_function_eV": {"the_layer_alone": 5.63, "with_it": 5.64}, "wavenumbers_cm-1": "24 31 118 176 231 299", "to_the_nearest_spectators_Å": ["Mo1–O(l) 3.13", "Mo1–O(l) 3.52", "Mo1–O(l) 3.74"], "structure_Å": "Mo1 0.00 0.00 0.98; Br2 0.01 0.57 3.31; Mo(s) -0.49 0.94 -1.67; Mo(s) 1.45 -0.50 -1.66; Mo(s) -1.04 -1.92 -0.72; Si(s) 1.43 1.65 0.06; Si(s) -2.34 0.17 0.01; Si(s) 1.25 -2.05 0.59; O(l) -0.03 -3.12 0.77; O(l) 1.43 3.21 0.75; O(l) -1.79 3.25 0.48"}, "notes_on_the_results": {"doubts": ["MoBr*, with the layer, moves an atom of the slab by about 1.07 Å, so it doesn't simply lie on the face as that was cut."]}, "run_times": ["a search for a fragment's layers with the learned potential PET-MAD (104 atoms): 3,660 s on 16 vCPUs (AMD EPYC).", "anneals by molecular dynamics, and relaxations with a learned potential, and not DFT (84 atoms): 90 s on one shared H100.", "relaxations with a learned potential, and not DFT, 2 runs (84 to 86 atoms): 1 s each on one shared H100.", "rev-vdW-DF2 relaxation of a slab in our DFT code, 10 runs (84 to 86 atoms): 78 to 315 s each on 16 vCPUs (AMD EPYC, Intel Xeon).", "rev-vdW-DF2 single point on a slab in our DFT code, with a search for lower electronic states, 5 runs (84 to 86 atoms): 35 to 659 s each on 16 vCPUs (AMD EPYC, Intel Xeon).", "a search for a fragment's poses with the learned potential PET-MAD (74 atoms): 146 s on 16 vCPUs (AMD EPYC).", "a search for a fragment's poses among spectators with the learned potential PET-MAD (86 atoms): 210 s on 16 vCPUs (AMD EPYC).", "r²SCAN+rVV10 single point on a slab in our DFT code, with a search for lower electronic states, 3 runs (84 to 86 atoms): 182 to 360 s each on 16 vCPUs (AMD EPYC, Intel Xeon).", "optB88-vdW single point on a slab in our DFT code, with a search for lower electronic states, 3 runs (84 to 86 atoms): 55 to 111 s each on 16 vCPUs (AMD EPYC, Intel Xeon).", "RPBE single point on a slab in our DFT code, with a search for lower electronic states, 3 runs (84 to 86 atoms): 38 to 46 s each on 16 vCPUs (AMD EPYC).", "rev-vdW-DF2 force constants of an adsorbate by finite differences in our DFT code (86 atoms): 365 s on 16 vCPUs (Intel Xeon)."]}